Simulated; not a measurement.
{"formula": "AgIrS2", "space_group": "P2_1/m", "property": "lattice thermal conductivity", "of": {"temperature_K": 300}, "method": {"name": "the phonons' Boltzmann equation with three-phonon, four-phonon and isotope scattering, and wave-like tunnelling between branches, on forces from r²SCAN", "program": "The DFT code, phono3py 4.13 and FourPhonon 1.3, with our own scripts for the force constants", "known_error": "In our test of r²SCAN near 300 K on 7 crystals with such strongly damped phonons, it was typically a factor of 1.4 from the measured value, and mostly too low."}, "notes": ["The conductivity is a mean over directions, for the perfect lattice as it is at 0 K, whether or not that survives to this temperature.", "The force constants were fitted to the forces in 178 randomly displaced supercells, with Born charges found by perturbation theory with r²SCAN.", "The strongest bonds set the cubic forces' share, which says little of a loosely held atom.", "The carriers' medians are weighted by the heat that each mode carries, and that of the free path needn't be the product of the other two. These medians follow whichever modes still carry the heat, so more scattering can raise them.", "Branches are counted from the lowest at each wavevector.", "The phonons' mesh has 1,377 wavevectors, and a listed mode's share of the heat is that of all its equivalent wavevectors together. The modes nearest Γ also stand for the longer waves that the mesh misses, so their shares, and those of the lowest frequencies, depend on the mesh. The four-phonon rates are sampled at random, so the lifetime and share of a mode that is scattered mostly that way can be far off.", "Tunnelling between branches is in the conductivity, and is left out of the shares of the heat and of the medians.", "The grains' walls are taken to scatter every phonon. The values by axis within one grain include tunnelling.", "The crystal is taken as perfectly ordered, and any mixing of its elements on one kind of site, as in a solid solution, would usually lower the conductivity, and greatly if their masses differ widely.", "Wavevectors q are in the reciprocal axes of the conventional cell.", "The values leave out spin–orbit coupling.", "The remaining notes are on the crystal's structure and ground state.", "r²SCAN puts Cu's and Ag's filled d levels too high, so such a compound's gap is typically 0.6 to 1.1 eV too narrow, and can close."], "caution": "Some of these results are doubtful; see the notes after them.", "values": {"conductivity_W_per_m_K": 11, "conductivity_by_axis_W_per_m_K": {"a": 13, "b": 14, "c": 7.9}, "principal_conductivities_W_per_m_K": [7.7, 13, 14], "isotopically_pure_conductivity_W_per_m_K": 12, "conductivity_in_100_nm_grains_W_per_m_K": 8.2, "conductivity_by_axis_within_one_100_nm_grain_W_per_m_K": {"a": 9.5, "b": 10, "c": 5.6}, "frequency_below_which_heat_is_carried_in_100_nm_grains_cm-1": {"50%": 116, "90%": 171}, "percent_of_heat_by_the_lowest_three_branches_in_100_nm_grains": 5, "lattice_thermal_diffusivity_mm2_per_s": 6.1, "isochoric_heat_capacity_MJ_per_m3_K": 1.87, "heat_carriers": {"median_free_path_nm": 34, "median_speed_km_per_s": 2.7, "median_lifetime_ps": 13, "percent_of_heat_capacity_that_carries_half_the_heat": 5.4}, "frequency_below_which_heat_is_carried_cm-1": {"50%": 112, "90%": 160}, "percent_of_heat_by_frequency_cm-1": {"0 to 20": 7, "20 to 40": 3, "40 to 60": 1, "60 to 80": 8, "80 to 100": 18, "100 to 120": 24, "120 to 140": 19, "140 to 160": 10, "160 to 180": 5, "180 to 200": 2, "over 200": 3}, "percent_of_heat_by_branch": {"1": 9, "2": 1, "3": 0, "4": 1, "5": 16, "6": 16, "7 to 24": 57}, "modes_that_carry_the_most_heat": [{"branch": 1, "at": "q = (1/9, 0, 0)", "equivalent_wavevectors": 2, "frequency_cm-1": 12, "speed_km_per_s": 3.8, "lifetime_ps": 180, "percent_of_heat": 1.8}, {"branch": 1, "at": "q = (1/9, 1/17, 0)", "equivalent_wavevectors": 4, "frequency_cm-1": 14, "speed_km_per_s": 3.4, "lifetime_ps": 78, "percent_of_heat": 1.0}, {"branch": 1, "at": "q = (0, 1/17, 0)", "equivalent_wavevectors": 2, "frequency_cm-1": 7, "speed_km_per_s": 1.3, "lifetime_ps": 580, "percent_of_heat": 0.6}, {"branch": 1, "at": "q = (0, 1/17, 1/9)", "equivalent_wavevectors": 4, "frequency_cm-1": 16, "speed_km_per_s": 2.4, "lifetime_ps": 99, "percent_of_heat": 0.6}, {"branch": 1, "at": "q = (1/9, 1/17, −1/9)", "equivalent_wavevectors": 4, "frequency_cm-1": 20, "speed_km_per_s": 3.8, "lifetime_ps": 37, "percent_of_heat": 0.6}, {"branch": 1, "at": "q = (1/9, 0, −1/9)", "equivalent_wavevectors": 2, "frequency_cm-1": 16, "speed_km_per_s": 2.5, "lifetime_ps": 100, "percent_of_heat": 0.4}, {"branch": 1, "at": "q = (0, 1/17, 2/9)", "equivalent_wavevectors": 4, "frequency_cm-1": 20, "speed_km_per_s": 2.2, "lifetime_ps": 100, "percent_of_heat": 0.4}, {"branch": 6, "at": "q = (1/9, 2/17, 4/9)", "equivalent_wavevectors": 4, "frequency_cm-1": 67, "speed_km_per_s": 4.4, "lifetime_ps": 24, "percent_of_heat": 0.4}], "heat_capacity_weighted_anharmonic_linewidth_percent_of_frequency": 6.0, "that_linewidth_without_four_phonon_scattering_percent": 1.3, "cubic_forces_at_classical_thermal_displacements_percent_of_harmonic": 14, "four_phonon_percent_of_heat_carrying_phonons_scattering": 23, "tunnelling_percent_of_conductivity": 1}, "structure": {"cell": {"a": 6.188, "b": 3.571, "c": 7.393, "beta": 106.18}, "sites": [["Ag", "2e", 0.2234, 0.25, 0.0012], ["Ir", "2e", 0.7499, 0.25, 0.4969], ["S", "2e", 0.1352, 0.25, 0.6661], ["S", "2e", 0.3588, 0.25, 0.3362]], "relaxed_in": "r²SCAN", "starting_structure": "a calculated one from the Alexandria database"}, "ground_state": {"method": "r²SCAN", "program": "dft", "energy_above_hull_meV_per_atom": 0, "magnetic_order": "none"}, "notes_on_the_results": {"notes": ["The direction of the lowest principal value lies 3° from the normal to a and b.", "The conductivity would be 80% higher without four-phonon scattering, and unchanged in the relaxation-time approximation. The rise without four-phonon scattering is more than those collisions' share suggests, partly since it rests on modes with little other scattering, which are sampled coarsely.", "Our own correction for the longest sound waves, which phono3py's mesh samples poorly, gives 3% of the conductivity.", "By the fitted force constants, the lowest optical mode at Γ is 27 cm⁻¹, moving the atoms mostly along a, with 96% of its kinetic energy on Ag; and the lowest mode of the waves that double the cell, at q = (1/2, 1/2, 1/2), is 14 cm⁻¹, moving the atoms mostly along b, with 96% of its kinetic energy on Ag. Under 40 cm⁻¹ the fit can be off by tens of cm⁻¹, and can hide a weak instability. A mode can be low because its atoms are heavy, so these shares needn't show which atom is held most loosely.", "At 300 K its phonons are strongly damped. Heat then also shifts their frequencies, which is left out, and can change the value by a third or more.", "A separate calculation of its harmonic spectrum, by frozen waves, found no imaginary mode at its own wavevectors."]}, "run_times": {"this_property": ["Drawing of randomly displaced supercells: 2 s on 4 vCPUs (AMD EPYC).", "r²SCAN single point, 70 runs: from 6 s (40 atoms, 9 k-points) to 20 s (40 atoms, 32 k-points) on 16 vCPUs (AMD EPYC), summing to 12 min.", "r²SCAN single point, 112 runs: from 10 s (24 atoms, 10 k-points) to 30 s (32 atoms, 12 k-points) on 4 vCPUs (AMD EPYC), summing to 40 min.", "r²SCAN DFPT permittivity and Born charges with their ground state (8 atoms, 144 k-points, further k-points of its own for the field's response): 39 s on 16 vCPUs (AMD EPYC).", "phono3py and FourPhonon, phonon Boltzmann transport with three-phonon scattering and randomly sampled four-phonon processes, after a fit of force constants to given forces (8 atoms, 1,377 three-phonon q-points): 5.6 min on 16 vCPUs (AMD EPYC).", "Together these used 7.7 vCPU-hours."]}}